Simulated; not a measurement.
{"formula": "HfNi5", "space_group": "P6/mmm", "property": "plasma frequency and Fermi velocity", "method": {"name": "r²SCAN", "program": "The DFT code and BoltzTraP2 26.3.1", "known_error": "In our tests on 28 metals, its plasma frequencies missed the measured ones by 13% in the median and were mostly too high, most of all in the magnets Fe and FeSn, at 1.7 and 2.6 times the measured."}, "notes": ["BoltzTraP2 interpolated the bands from 572 irreducible k-points. The sums over the Fermi surface are at 300 K, without spin–orbit coupling. The plasma frequency is Drude's, unscreened. All electrons are taken to have one mean free path λ, which isn't calculated. Correlations that make electrons heavier are left out.", "These are the figures of the magnetic order that is given, and can change much with that order."], "caution": "The crystal's structure or ground state is in some doubt; see the notes after the results.", "values": {"plasma_frequency_eV": 4.27, "rms_fermi_velocity_1e5_m_per_s": 3.25, "resistivity_times_mean_free_path_1e-16_ohm_m2": 9.83, "lowest_plasma_frequency_eV": 4.04, "highest_plasma_frequency_eV": 4.69, "resistivity_times_mean_free_path_along_best_axis_1e-16_ohm_m2": 7.9, "resistivity_times_mean_free_path_along_worst_axis_1e-16_ohm_m2": 11.2, "spin_polarisation_of_current_percent": 2}, "structure": {"cell": {"a": 4.68, "c": 3.907}, "sites": [["Hf", "1a", 0, 0, 0], ["Ni", "2c", "1/3", "2/3", 0], ["Ni", "3g", 0.5, 0, 0.5]], "relaxed_in": "r²SCAN", "starting_structure": "a guess, made by putting other elements into a known structure and scaling its cell"}, "ground_state": {"method": "r²SCAN", "program": "dft", "energy_above_hull_meV_per_atom": 68, "magnetic_order": "ferromagnetic"}, "notes_on_the_results": {"notes": ["The plasma frequency is 4.04 eV in the ab plane and 4.69 along c, with a root mean square of 4.27.", "The resistivity times λ is 11.2 × 10⁻¹⁶ Ω m² in the ab plane and 7.90 along c, with a harmonic mean of 9.83.", "The mean plasma frequency is 3.05 eV for the majority spin and 2.99 eV for the minority spin, which add in squares. In these sums the two spins have 0.19 and 0.62 states per eV and atom, with root-mean-square velocities of 4.79 and 2.60 × 10⁵ m/s. With one relaxation time, the current's spin polarisation is 2%, in favour of the majority spin.", "The remaining notes are on the crystal's structure and ground state.", "Another structure of this formula, one from the Materials Project in space group F-43m, lies 49 meV per atom below the crystal.", "DFT often gives a metal weak moments that the real one lacks, so this one's may not be real."]}, "run_times": {"this_property": ["r²SCAN single point with band energies (6 atoms, 1,404 k-points, bands at 98 k-points, spin-polarised): 36 s on 4 vCPUs (Intel Xeon).", "r²SCAN single point with band energies, 4 runs (6 atoms, 1,404 k-points, spin-polarised): from 14 s (bands at 320 k-points) to 22 s (bands at 216 k-points) on 16 vCPUs, summing to 75 s.", "BoltzTraP2, band interpolation and Boltzmann transport, 3 runs (6 atoms): from 9 s (15 bands, 98 irreducible k-points) to 17 s (15 bands, 216 irreducible k-points) on 4 vCPUs (AMD EPYC), summing to 37 s.", "Together these used 25 vCPU-minutes."]}}